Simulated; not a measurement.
{"formula": "FeCo2", "space_group": "C2/m", "property": "relaxed structure and formation energy", "method": {"name": "r²SCAN", "program": "dft", "known_error": "On magnetic metals in our tests, it missed measured formation enthalpies by 0.08 eV per atom and volumes by 2% on average. Its competing phases and elements may have used any of our builds. Put on one zero, their energies agreed within 0.13 meV per atom in nine of ten, but about one magnetic run in fifty ended in another state."}, "notes": ["A learned potential took the relaxation's first steps, and DFT finished it. No distortion of lower symmetry was looked for, except any that an order of spins or orbitals brings, so the crystal may be unstable against one.", "The hull is built from a list of measured and predicted phases of these elements, in the same method. Most of those were relaxed by a learned potential and then loosely by DFT, which in a few left the potential's cell as it was.", "In our tests the cohesive energies of 22 transition metals missed by 0.4 eV per atom on average, and a compound carries its elements' errors in proportion.", "The states at the Fermi level are averaged over about 0.1 eV.", "A label such as Co1 counts that element's sites, in the structure's order.", "The formation energy is relative to ferromagnetic bcc Fe and ferromagnetic fcc Co (lower in r²SCAN than its usual form).", "r²SCAN puts the magnetic metals Cr, Fe and Co too low in energy beside many of their compounds, so one that has been made can seem unstable, most of all where that element is among its competing phases. In our tests, the formation energies of CoSb, Co₂P, Zr₂Co, HfCo₂, FeGe, FeSi and Cr₃Si lay about 0.1 to 0.2 eV per atom above measured ones, but those of Pt's alloys with Cr or Fe (CrPt₃, FePt, FePt₃ and Fe₃Pt) lay about as far below.", "r²SCAN can give a metal moments that are too large, or that the real one lacks, and can choose the wrong order."], "values": {"formation_energy_eV_per_atom": -0.12, "energy_above_hull_meV_per_atom": 27, "cohesive_energy_eV_per_atom": 4.83, "band_gap_eV": 0.0, "states_at_fermi_level_per_eV_per_atom": 0.67, "unenhanced_sommerfeld_coefficient_mJ_per_K2_per_mol_of_atoms": 1.58, "density_g_per_cm3": 8.54, "volume_Å3_per_atom": 11.26, "magnetic_order": "ferromagnetic", "kind_of_order_is_decided_in_this_method": true, "net_moment_μB_per_formula_unit": 6.64, "dimensions_of_bonding": 3, "is_polar": false, "nearest_neighbours_Å": {"Fe–Co": 2.42}, "neighbours": {"Fe": "11 Co (7 at 2.42 to 2.45 and 4 at 2.82 to 2.84 Å) and 3 Fe (1 at 2.48 and 2 at 2.81 Å)", "Co1": "5 Fe (2 at 2.43, 2 at 2.45 and 1 at 2.84 Å) and 9 Co (4 at 2.44 to 2.47 and 5 at 2.81 to 2.83 Å)", "Co2": "6 Fe (3 at 2.42 to 2.45 and 3 at 2.82 to 2.83 Å) and 8 Co (5 at 2.45 to 2.47 and 3 at 2.81 to 2.82 Å)"}, "lowest_mixture_of_other_formulas": [{"formula": "Fe3Co4", "space_group": "I4/mmm", "share_of_atoms": 0.778, "formation_energy_eV_per_atom": -0.189, "structure_is_from": "Alexandria"}, {"formula": "Co", "share_of_atoms": 0.222}], "energy_above_that_mixture_meV_per_atom": 27}, "structure": {"cell": {"a": 8.487, "b": 3.982, "c": 4.897, "beta": 125.28}, "sites": [["Fe", "4i", 0.1691, 0, 0.0868], ["Co", "4i", 0.1661, 0, 0.5833], ["Co", "4i", 0.4981, 0, 0.2482]], "relaxed_in": "r²SCAN", "before_relaxation": {"source": "a calculated one from the Alexandria database", "space_group": "C2/m", "cell": {"a": 8.505, "b": 3.982, "c": 4.903, "beta": 125.12}, "sites": [["Fe", "4i", 0.1662, 0, 0.0885], ["Co", "4i", 0.1683, 0, 0.5888], ["Co", "4i", 0.4922, 0, 0.2443]]}}, "notes_on_the_results": {"notes": ["Another structure of this formula, one from Alexandria in space group P4/mmm, lies 16 meV per atom below the crystal. That structure has a formation energy of −0.135 eV per atom and 11.3 Å³ per atom, and is listed with 6 atoms in its primitive cell. On its own mesh of k-points, that structure's gap is zero in r²SCAN."]}, "run_times": {"relaxation_and_ground_state": ["The learned potential PET-OMat, first guess at the structure, which DFT may not use (6 atoms): 10 s on 4 vCPUs (AMD EPYC).", "r²SCAN single point, 12 runs (6 atoms): from 7 s (144 k-points, spin-polarised) to 38 s (640 k-points, spin-polarised, light settings) on 4 vCPUs (AMD EPYC), summing to 4.5 min.", "r²SCAN single point, 28 runs (spin-polarised): from 6 s (12 atoms, 320 k-points, light settings) to 21 s (12 atoms, 360 k-points, light settings) on 16 vCPUs (AMD EPYC), summing to 6.4 min.", "r²SCAN relaxation, 6 runs (spin-polarised): from 13 s (6 atoms, 576 k-points, 6 steps) to 32 s (12 atoms, 288 k-points, 10 steps) on 16 vCPUs (AMD EPYC), summing to 2.2 min.", "r²SCAN single point with band energies, 2 runs (6 atoms, 1,350 k-points, bands at 426 k-points, spin-polarised): 21 to 25 s each on 16 vCPUs (AMD EPYC).", "Together these used 2.8 vCPU-hours."]}}